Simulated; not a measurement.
{"formula": "Mg2HfRh4Ga", "space_group": "P4/mmm", "property": "plasma frequency and Fermi velocity", "method": {"name": "r²SCAN", "program": "The DFT code and BoltzTraP2 26.3.1", "known_error": "In our tests on 28 metals, its plasma frequencies missed the measured ones by 13% in the median and were mostly too high, most of all in the magnets Fe and FeSn, at 1.7 and 2.6 times the measured."}, "notes": ["BoltzTraP2 interpolated the bands from 168 irreducible k-points. The sums over the Fermi surface are at 300 K, without spin–orbit coupling. The plasma frequency is Drude's, unscreened. All electrons are taken to have one mean free path λ, which isn't calculated. Correlations that make electrons heavier are left out."], "structure": {"cell": {"a": 4.368, "c": 6.226}, "sites": [["Mg", "1a", 0, 0, 0], ["Mg", "1d", 0.5, 0.5, 0.5], ["Hf", "1b", 0, 0, 0.5], ["Rh", "4i", 0, 0.5, 0.2409], ["Ga", "1c", 0.5, 0.5, 0]], "relaxed_in": "r²SCAN", "starting_structure": "a calculated one from the Open Quantum Materials Database"}, "values": {"plasma_frequency_eV": 4.12, "rms_fermi_velocity_1e5_m_per_s": 6.68, "resistivity_times_mean_free_path_1e-16_ohm_m2": 22.4, "lowest_plasma_frequency_eV": 3.97, "highest_plasma_frequency_eV": 4.41, "resistivity_times_mean_free_path_along_best_axis_1e-16_ohm_m2": 19.5, "resistivity_times_mean_free_path_along_worst_axis_1e-16_ohm_m2": 24.2}, "ground_state": {"method": "r²SCAN", "program": "dft", "energy_above_hull_meV_per_atom": 0, "magnetic_order": "none"}, "notes_on_the_results": {"notes": ["The plasma frequency is 3.97 eV in the ab plane and 4.41 along c, with a root mean square of 4.12. On their own k-mesh, these sums have 0.22 states per eV and atom at the Fermi level.", "The resistivity times λ is 24.2 × 10⁻¹⁶ Ω m² in the ab plane and 19.5 along c, with a harmonic mean of 22.4."]}, "run_times": {"this_property": ["r²SCAN single point with band energies, 2 runs (8 atoms, 392 k-points): 13 s (bands at 75 k-points) and 20 s (bands at 168 k-points) on 4 vCPUs (AMD EPYC).", "r²SCAN single point with band energies (8 atoms, 392 k-points, bands at 320 k-points): 11 s on 16 vCPUs (AMD EPYC).", "BoltzTraP2, band interpolation and Boltzmann transport, 2 runs (8 atoms, 6 bands): 11 s (75 irreducible k-points) and 12 s (168 irreducible k-points) on 4 vCPUs (Intel Xeon).", "Together these used 6.7 vCPU-minutes."]}}